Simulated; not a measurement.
{"formula": "Zr4FeRu3", "space_group": "P4/mmm", "property": "magnetocrystalline anisotropy and orbital moments", "method": {"name": "r²SCAN with spin–orbit coupling, in the projected form, by second variation, summed by tetrahedra", "program": "dft", "known_error": "On 20 ferromagnetic metals in our tests, given their measured structures and orders, it had the measured easy direction for 16 and the anisotropy constant within a factor of two for 10, but another order can reverse its sign. r²SCAN has no unique form for spins that can tilt. On 60 random magnets with small cells, in the DFT code but with smearing, older PAW data and coarser k-meshes, the spin–orbit part in its multicollinear form, which we trust less, differed from the projected form's by a median of 21%, and had the other sign for 6. In the projected form, second variation came within 10% of self-consistent runs for 56 of the 58 of those that had both."}, "notes": ["The anisotropy is for 0 K, and includes the dipolar energy. We haven't tested the orbital moments against measurements.", "An element's sites are numbered as they come in the structure.", "The remaining notes are on the crystal's structure and ground state.", "r²SCAN puts the magnetic metals Cr, Fe and Co too low in energy beside many of their compounds, so one that has been made can seem unstable, most of all where that element is among its competing phases.", "r²SCAN can give a metal moments that are too large, or that the real one lacks, and can choose the wrong order."], "caution": "The crystal's structure or ground state is in some doubt; see the notes after the results.", "values": {"anisotropy_constant_MJ_per_m3": -0.067, "anisotropy_energy_meV_per_magnetic_atom": -0.057, "easy_plane_at_right_angles_to": "c", "direction_is_clear_of_the_k_point_error": true, "orbital_moments_μB": {"spins along c": {"Zr1": -0.008, "Fe": 0.026}, "spins along a": {"Zr1": -0.011, "Fe": 0.023}}}, "structure": {"cell": {"a": 3.245, "c": 12.959}, "sites": [["Zr", "2g", 0, 0, 0.1205], ["Zr", "2g", 0, 0, 0.3733], ["Fe", "1c", 0.5, 0.5, 0], ["Ru", "1d", 0.5, 0.5, 0.5], ["Ru", "2h", 0.5, 0.5, 0.2488]], "relaxed_in": "r²SCAN", "starting_structure": "a calculated one from the Alexandria database"}, "ground_state": {"method": "r²SCAN", "program": "dft", "energy_above_hull_meV_per_atom": 28, "magnetic_order": "antiferromagnetic", "kind_of_order_is_decided_in_this_method": false}, "notes_on_the_results": {"notes": ["In the calculated order, spins are parallel out to 11.70 Å, and opposed in all of the Fe–Fe pairs at 12.96 Å and in none at 12.98 Å. The real crystal's pattern can be another.", "Spin–orbit coupling is added to the collinear state by second variation. In r²SCAN the spin moments within atomic spheres are Zr1 ±0.23, Fe ±1.48 μB.", "The spins lie in the plane at right angles to c. Along c they cost 0.057 meV per magnetic atom more, so K = −0.067 MJ/m³, to within about 0.003 from the k-points and how they are summed.", "In meV per magnetic atom, the energy along a less that along c is made of −0.051 from spin–orbit coupling in second variation with smearing, +0.001 from removing the smearing and −0.007 from the dipolar fields between the atoms (without a sample's shape). Half the change in each element's spin–orbit energy is Zr −0.013, Fe −0.013, Ru −0.022. That splits what two elements cause together equally between them, and would add up to the first part if second order were exact.", "Orbital moments are means over a site's atoms, projected on orthogonalised (Löwdin) atomic orbitals, in second variation, and positive where parallel to the atom's spin.", "The dipolar part is summed over the spin density of the run without spin–orbit coupling. It leaves out each atom's field on itself, taking an atom to be all the points that lie nearest to it. With touching spheres as the atoms, it would be −0.006 meV per magnetic atom, in place of −0.007.", "In its projected form, r²SCAN sees the spin density only along the direction that is being tested, so a tilt of the spins away from that direction has no exchange field.", "The finest k-mesh has 1,296 points. The directions' energies are summed on it by tetrahedra, which have no smearing but converge more slowly with the k-mesh. The density, the spin and orbital moments and the elements' shares have a Gaussian smearing of 0.1 eV. The PAW data and the cutoff, of 561 eV, are the defaults of the DFT code.", "The remaining notes are on the crystal's structure and ground state.", "The magnetic order is undecided, since the lowest states are too close to rank with confidence."]}, "run_times": {"this_property": ["r²SCAN single point (16 atoms, 162 k-points, spin-polarised): 43 s on 8 vCPUs (Intel Xeon).", "NumPy and SciPy, dipolar sum over the spin density: 11 s on 8 vCPUs (Intel Xeon).", "r²SCAN single point with force-theorem magnetic anisotropy, continued from the converged state, 2 runs (16 atoms, 162 k-points, spin-polarised): 1.9 min and 6.1 min (1,296-point k-mesh for the non-self-consistent bands) on 8 vCPUs (Intel Xeon).", "Together these used 71 vCPU-minutes."]}}